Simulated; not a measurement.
{"formula": "Ba3Np2VO9", "space_group": "Cc", "property": "orbital make-up of the electronic states", "method": {"name": "r²SCAN+U (U = 1 eV on Np and 1 eV on V), with Löwdin's projections of the states", "program": "dft", "known_error": "We haven't tested it with a U on an f shell, and without a U another choice of orbitals often changes a share by 10 to 60% of itself, and typically moves a centre by 0.1 eV, or by 0.3 for an early metal's d and 0.7 for a metal's p."}, "notes": ["The DFT code projects the states on free atoms' orbitals, made orthogonal by Löwdin's method, and our own script averages over energy, so counts and shares are approximate.", "A shell's centre is the mean energy of the middle 80% of its filled states, over all its element's atoms, and its marks are the means around their 10% and 90% points. Its count includes its share of the bonds, so a formally empty shell has one too.", "What a shell has below the lowest energy that is counted, as in the 2s bands of N, O and F, is left out, so its count can be short.", "Energies are from the valence-band top, and states are counted down to −12 eV, or −17 for Ba 5p. A shell may have gaps between its marks, so its centre is a mean and needn't be a level. Weight in a distant band can pull a mark far out, and the centre too.", "The U lowers the filled states of the shell that it acts on and raises the empty ones, so these figures depend on its size.", "In reality the 5f states of Np are much changed by spin–orbit coupling and by correlation, which are left out, so their figures are only a rough guide.", "The shares of the highest filled and the lowest empty state are means over any states that are degenerate with them. Those within 0.3 eV can differ, since a flatter band nearby can outweigh that state.", "The rest of the states lies in shells that aren't named, such as most elements' outer s, or in no orbital, as between the atoms. Most metals' empty p shells aren't projected on, so their neighbours' counts and shares take in part of that weight.", "The empty d shell of Ba is projected on for the shares, and not for the counts.", "The d shells of Ba and Np are wide enough to take in part of the neighbours' states, so their weight in the filled states can be too high.", "These states are calculated without spin–orbit coupling, which would split Ba 5p.", "The remaining notes are on the crystal's structure and ground state.", "The ground state's moments on neptunium are the spins alone, without the orbital moments that spin–orbit coupling brings. The real moments on neptunium, and their order, may be quite different, or they may vanish.", "In our tests on oxides, the gap in r²SCAN with a U missed measured ones by 0.5 eV on average, and was about as often too wide as too narrow.", "r²SCAN+U can choose the wrong magnetic order, or give one to a crystal that really has none.", "With a U, an order of the d orbitals can distort a crystal far more than it really does."], "caution": "The crystal's structure or ground state is in some doubt; see the notes after the results.", "structure": {"cell": {"a": 10.485, "b": 5.963, "c": 14.813, "beta": 90.76}, "sites": [["Ba", "4a", 0, 0.0007, 0], ["Ba", "4a", 0.1656, 0.4976, 0.6565], ["Ba", "4a", 0.3338, 0.0014, 0.3286], ["Np", "4a", 0.1674, 0.4994, 0.9182], ["Np", "4a", 0.4993, 0.4978, 0.7385], ["V", "4a", 0.3325, 0.0011, 0.0771], ["O", "4a", 0.0732, 0.2857, 0.3116], ["O", "4a", 0.0966, 0.2043, 0.8385], ["O", "4a", 0.1636, 0.0002, 0.1593], ["O", "4a", 0.2467, 0.2068, 0.491], ["O", "4a", 0.266, 0.2672, 0.0116], ["O", "4a", 0.3383, 0.4973, 0.8256], ["O", "4a", 0.4018, 0.2649, 0.6493], ["O", "4a", 0.4206, 0.2174, 0.1694], ["O", "4a", 0.4956, 0.0023, 0.9987]], "relaxed_in": "r²SCAN+U (U = 1 eV on Np and 1 eV on V)", "starting_structure": "a calculated one from the Alexandria database"}, "values": {"filled_shells": {"Ba 5p": {"electrons_per_atom": 5.9, "centre_eV": -12.65, "lower_mark_eV": -12.9, "upper_mark_eV": -11.9}, "Np 6d": {"electrons_per_atom": 1.6, "centre_eV": -4.47, "lower_mark_eV": -5.4, "upper_mark_eV": -3.1}, "Np 5f": {"electrons_per_atom": 3.7, "centre_eV": -1.83, "lower_mark_eV": -4.1, "upper_mark_eV": -0.5}, "V 3d": {"electrons_per_atom": 3.1, "centre_eV": -2.13, "lower_mark_eV": -4.8, "upper_mark_eV": -0.1}, "O 2p": {"electrons_per_atom": 4.9, "centre_eV": -3.59, "lower_mark_eV": -5.0, "upper_mark_eV": -2.3}}, "shares_within_0.3_eV_of_the_valence_band_top_percent": {"V 3d": 70, "O 2p": 18, "Np 5f": 7, "Np 6d": 2, "Ba 5d": 2, "the rest": 1}, "shares_within_0.3_eV_of_the_conduction_band_bottom_percent": {"Np 5f": 76, "O 2p": 12, "V 3d": 7, "Ba 5d": 1, "Np 6d": 1, "the rest": 2}, "shares_of_the_highest_filled_state_percent": {"V 3d": 72, "O 2p": 21, "Np 5f": 4, "Ba 5d": 1, "the rest": 2}, "shares_of_the_lowest_empty_state_percent": {"Np 5f": 68, "V 3d": 22, "O 2p": 5, "Np 6d": 2, "Ba 5d": 1, "the rest": 1}, "other_spins_edge_below_the_valence_band_top_eV": 0.35, "other_spins_edge_above_the_conduction_band_bottom_eV": 0.6, "top_and_bottom_have_opposite_spins": false}, "ground_state": {"method": "r²SCAN+U", "program": "dft", "energy_above_hull_meV_per_atom": 65, "magnetic_order": "ferrimagnetic"}, "notes_on_the_results": {"notes": ["The highest energy at which Ba 5p holds most of the states is −12.39 eV, and the next band begins 6.60 eV above that.", "The remaining notes are on the crystal's structure and ground state.", "The crystal's relaxation began in space group P-3m1 with 15 atoms in the primitive cell, and didn't keep that symmetry.", "The lowest calculated mixture of competing phases rests on the fitted energy of V, with which that metal's compounds are usually off by 0.1 eV for each of its atoms, and seldom by over 0.3. Alloys and other metal-rich compounds of V are left out in r²SCAN+U, and one of them might lower the mixture.", "The electrons with a U may settle in several states, and this is the lowest that a search found in this cell."]}, "run_times": {"this_property": ["r²SCAN+U single point with density of states, 2 runs (30 atoms, 75 k-points, 484-point k-mesh for the density of states, spin-polarised): 13 to 20 min each on 16 vCPUs.", "Of these, the runs added for the analysis of the shells (methods run: r²SCAN+U) used 3.5 vCPU-hours.", "Of these, the runs added for the analysis of the band edges (methods run: r²SCAN+U) used 5.3 vCPU-hours.", "A calculation may also rest on runs that weren't added for it."]}}